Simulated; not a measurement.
{"formula": "Li2Y2PaS6", "space_group": "C2/m", "property": "band gap", "method": {"name": "HSE06, without phonons or spin–orbit coupling", "program": "dft", "known_error": "We have no test on such magnets, and in our tests on four magnetic dioxides of actinides HSE06 missed the measured gap by 0.3 eV on average."}, "notes": ["Spin–orbit coupling, which is left out, splits a partly filled f shell, and may change this gap markedly.", "Coordinates of k are in the reciprocal axes of the conventional cell.", "The remaining notes are on the crystal's structure and ground state.", "Few compounds of Pa have been made, so a missing competing phase is likelier than usual.", "A partly filled 5f shell has several states in r²SCAN, and a calculation can end in one that is up to 0.1 eV per atom above the lowest, with another gap and another ranking of the magnetic orders.", "r²SCAN puts the filled 5f levels of protactinium too high and the empty ones too low, so the real gap may be much wider than r²SCAN's.", "r²SCAN can choose the wrong magnetic order, or give one to a crystal that really has none."], "caution": "The crystal's structure or ground state is in some doubt; see the notes after the results.", "values": {"band_gap_eV": 1.74, "gap_type": "direct", "valence_top_at": "zone-boundary point k = (0, 1, 0)", "conduction_bottom_at": "zone-boundary point k = (0, 1, 0)", "least_direct_gap_eV": 1.74, "band_gap_with_spin_orbit_eV": null}, "structure": {"cell": {"a": 6.891, "b": 11.912, "c": 6.556, "beta": 110.35}, "sites": [["Li", "4g", 0, 0.1719, 0], ["Y", "4h", 0, 0.3354, 0.5], ["Pa", "2c", 0, 0, 0.5], ["S", "4i", 0.2453, 0, 0.2558], ["S", "8j", 0.2425, 0.1696, 0.7437]], "relaxed_in": "r²SCAN", "starting_structure": "a calculated one from the Alexandria database"}, "ground_state": {"method": "r²SCAN", "program": "dft", "energy_above_hull_meV_per_atom": 33, "band_gap_eV": 0.49, "band_gap_with_spin_orbit_eV": 0.36, "magnetic_order": "ferromagnetic", "kind_of_order_is_decided_in_this_method": false}, "notes_on_the_results": {"notes": ["Both edges belong to the majority spin.", "The conduction bands are as low at the zone-boundary point k = (0.5, 0.5, −0.5), to within 0.01 eV.", "HSE06 with spin–orbit coupling isn't set up here for magnets. The change that the coupling makes in r²SCAN would leave a gap of 1.61 eV, but what it does to this partly filled shell there needn't hold in HSE06.", "The remaining notes are on the crystal's structure and ground state.", "The ground state's moments on protactinium are the spins alone, without the orbital moments that spin–orbit coupling brings. The real moments on protactinium, and their order, may be quite different, or they may vanish.", "The magnetic order is undecided, since the lowest states are too close to rank with confidence.", "The gap depends on the order: in r²SCAN and on the same k-points, another state, with opposed spins and no net moment, has a gap that is 0.06 eV wider."]}, "run_times": {"this_property": ["HSE06 single point with band energies, 2 runs (11 atoms, 30 k-points, bands at 4 k-points, spin-polarised): 2.7 to 4.1 min each on 16 vCPUs (Intel Xeon).", "PBEsol+U single point, 2 runs (11 atoms, 12 k-points, spin-polarised): 6 to 83 s each on 4 vCPUs (Intel Xeon).", "PBEsol+U search for the lowest filling of the orbitals (11 atoms, 12 k-points, spin-polarised, light settings): 13 s on 4 vCPUs (Intel Xeon).", "Together these used 1.9 vCPU-hours."]}}